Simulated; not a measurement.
{"formula": "Ba2AuIn3Sn4", "space_group": "P-4m2", "property": "Mössbauer parameters", "of": {"nucleus": "119Sn"}, "method": {"name": "r²SCAN", "program": "dft", "known_error": "In our tests its isomer shifts missed 27 measured ones by 0.12 mm/s on average, and its splittings were typically a quarter off, and too large for tin(II)."}, "notes": ["The parameters are for atoms at rest. Velocities are for the γ ray of 23.87 keV. The splitting has the sign of eQVzz, for the excited level's tabulated quadrupole moment Q of −132 mb (Stone, IAEA, INDC(NDS)-0833, 2021). A site's number counts its element's sites in the structure's order.", "The isomer shift is against CaSnO₃ or SnO₂, from the density at the nucleus by a straight line that is fitted to the measured shifts of 27 sites. How well it ranks similar crystals hasn't been tested.", "Spin–orbit coupling is left out, which can move the gradients at and beside Au, In and Sn. In our tests it moved some heavy elements' by next to nothing, and Bi's in Bi₂Se₃ by over half.", "The remaining notes are on the crystal's structure and ground state.", "r²SCAN puts grey tin, the reference for Sn, about 0.1 eV per atom too far below white tin, the metal (against the real difference in Mehl et al., arXiv:2010.07168). So a metal's formation energy can be about 0.1 eV too high for each Sn atom, as our fit to measured intermetallics also finds, with a wide scatter. That changes its energy above the hull only where elemental Sn is a competing phase."], "values": {"sites": {"Sn1": {"isomer_shift_mm_per_s": 2.48, "quadrupole_splitting_mm_per_s": 1.09, "Vzz_1e21_V_per_m2": -13.1, "asymmetry": 0, "Vzz_axis": "along c"}, "Sn2": {"isomer_shift_mm_per_s": 2.48, "quadrupole_splitting_mm_per_s": 1.19, "Vzz_1e21_V_per_m2": -14.3, "asymmetry": 0, "Vzz_axis": "along c"}, "Sn3": {"isomer_shift_mm_per_s": 1.98, "quadrupole_splitting_mm_per_s": 0.31, "Vzz_1e21_V_per_m2": -3.7, "asymmetry": 0.11, "Vzz_axis": "at right angles to c"}}, "mean_isomer_shift_mm_per_s": 2.23}, "structure": {"cell": {"a": 5.172, "c": 11.279}, "sites": [["Ba", "2g", 0, 0.5, 0.2356], ["Au", "1a", 0, 0, 0], ["In", "1b", 0.5, 0.5, 0], ["In", "2g", 0, 0.5, 0.6299], ["Sn", "1c", 0.5, 0.5, 0.5], ["Sn", "1d", 0, 0, 0.5], ["Sn", "2g", 0, 0.5, 0.8812]], "relaxed_in": "r²SCAN", "starting_structure": "a calculated one from the Alexandria database"}, "ground_state": {"method": "r²SCAN", "program": "dft", "energy_above_hull_meV_per_atom": 64, "magnetic_order": "none"}, "notes_on_the_results": {"notes": ["By Löwdin's projections, Sn1's valence shell holds 1.45 s and 2.57 p electrons, of which the p orbital along the axis of Vzz holds 0.99 electrons, and the two across it 0.79 each on average; Sn2's valence shell holds 1.45 s and 2.57 p electrons, of which the p orbital along the axis of Vzz holds 1.00 electrons, and the two across it 0.79 each on average; Sn3's valence shell holds 1.34 s and 2.88 p electrons, of which the p orbital along the axis of Vzz holds 1.08 electrons, and the two across it 0.90 each on average. These counts move charge from anions to cations, so they compare only between sites with like neighbours, and to about 0.03 electron. In our tests such counts followed large changes of a gradient, but not always those of about 10%. In a few test crystals an s electron was worth about +3.6 mm/s of shift, and a p electron −0.4."]}, "run_times": {"this_property": ["r²SCAN single point with electric field gradients (10 atoms, 1,210 k-points): 43 s on 16 vCPUs (Intel Xeon).", "r²SCAN single point with electric field gradients (10 atoms, 576 k-points): 67 s on 4 vCPUs (Intel Xeon).", "r²SCAN single point (10 atoms, 294 k-points): 74 s on 4 vCPUs (Intel Xeon).", "Together these used 21 vCPU-minutes."]}}